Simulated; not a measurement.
{"formula": "PbTi3O7", "space_group": "P2_1/m", "property": "point defect", "of": {"defect": "Tl on Pb's site"}, "method": {"name": "DD-RSH-CAM supercell at one k-point, with the atoms held where r²SCAN left them after a search in PBEsol, and corrected for its size", "program": "VASP 6.6.1, with our DFT code for the band gap and the permittivities, and pydefect 0.10.1 for the correction", "known_error": "Four deep acceptors' levels were 0.4 to 1.2 eV deeper than measured."}, "notes": ["Charges from +1 to −1 were calculated, in a supercell of 88 atoms whose images lie 10.1 Å apart. There, at one mean-value k-point, away from Γ, VASP relaxed seven defect structures with PBEsol, and then, with r²SCAN, the best at each charge that the defect held. A relaxation stops, often at its first step in the second functional, once it is predicted to gain under 4 meV more in the first or 8 meV in the second, and that gain is counted. One that runs out of steps may have up to 50 meV left. The size correction (after Kumagai and Oba) uses a static permittivity of 32 to 65 by axis.", "VASP then ran DD-RSH-CAM on three of the defect's structures and on the perfect cell, with the atoms held. Those are the states that were stable in r²SCAN or might become so, and the hybrid hasn't tested any other charge. The valence-band top is the perfect cell's highest level, moved by r²SCAN's step from its k-point to the true top, and the gap of 4.0 eV is DD-RSH-CAM's by our DFT code. These values leave out spin–orbit coupling, which hardly changes the ground state's gap. DD-RSH-CAM's share of exact exchange falls from 100% at short range to 17% at long range, which is the inverse of the crystal's electronic permittivity, and is half way between at 0.3 Å. Where a band edge is made of d levels whose shell isn't full, DD-RSH-CAM's gap can be far too wide: by 1 to 3 eV in the monoxides from MnO to NiO (Liu et al., 2020, J. Phys.: Condens. Matter 32, 015502). In our tests it is 0.7 eV too wide in TiO₂, whose shell is empty, and in LiCoO₂, whose cobalt has no moment, it is 6.5 eV where HSE06 gives 4.2.", "Spin–orbit coupling is left out, and could move a level in the 6p shell of Tl by half an eV or more, though hardly one in its 6s shell.", "Only the nearest neighbours are listed, so longer bonds may be left out.", "The remaining notes are on the crystal's structure and ground state.", "The gap in r²SCAN is typically 20 to 30% too narrow, by our tests."], "values": {"host_band_gap_eV": 4.02, "stable_charges": [1, -1], "transition_levels": [{"charges": "+1/-1", "above_valence_band_eV": 1.68, "below_conduction_band_eV": 2.33}]}, "structure": {"cell": {"a": 6.608, "b": 3.805, "c": 10.756, "beta": 98.2}, "sites": [["Pb", "2e", 0.0043, 0.25, 0.1503], ["Ti", "2e", 0.2537, 0.25, 0.6553], ["Ti", "2e", 0.5516, 0.25, 0.8986], ["Ti", "2e", 0.6942, 0.25, 0.5653], ["O", "2e", 0.2505, 0.25, 0.8237], ["O", "2e", 0.3556, 0.25, 0.4788], ["O", "2e", 0.4739, 0.25, 0.0732], ["O", "2e", 0.566, 0.25, 0.7143], ["O", "2e", 0.7444, 0.25, 0.383], ["O", "2e", 0.8324, 0.25, 0.9443], ["O", "2e", 0.9552, 0.25, 0.6291]], "relaxed_in": "r²SCAN", "starting_structure": "a calculated one from the Materials Project"}, "ground_state": {"method": "r²SCAN", "program": "our DFT code", "energy_above_hull_meV_per_atom": 0, "magnetic_order": "none"}, "notes_on_the_results": {"notes": ["As the Fermi level rises through the gap, the defect's charge goes from +1 to −1. (+1/−1) lies 1.68 eV above the valence-band top and 2.33 eV below the conduction-band bottom. It takes more than one electron at once (negative U), and there the charge 0 lies 0.18 eV higher.", "Counting from the valence-band top, the study from r²SCAN's energies, in HSE06's gap of 3.3 eV, has (+1/−1) at 1.32 eV. That puts (+1/−1) 1.99 eV below HSE06's conduction-band bottom.", "At a charge of −1, it has 8 O at 2.62 to 3.20 Å, where Pb had 8 O at 2.34 to 3.23 Å. At a charge of +1, it has 5 O at 2.23 to 2.32 Å, where Pb had 5 O at 2.34 to 2.58 Å, and lies 0.3 Å off the site."]}, "run_times": {"this_property": ["Our DFT code, r²SCAN DFPT permittivity and Born charges with their ground state (22 atoms, 60 k-points, further k-points of its own for the field's response): 40 s on 4 vCPUs (AMD EPYC 9R45).", "Our DFT code, RPA@r²SCAN dielectric matrix at one q-point with its ground state (22 atoms, 2 k-points, 1,117 empty bands, 150 eV screening cutoff): 21 s on 16 vCPUs (AMD EPYC).", "Our DFT code, DD-RSH-CAM single point (22 atoms, 36 k-points): 2.7 min on 16 vCPUs (Intel Xeon).", "Our DFT code, DD-RSH-CAM's screened stand-in single point with band energies (22 atoms, 36 k-points, bands at 5 k-points): 3.0 min on 16 vCPUs (AMD EPYC).", "Our DFT code, r²SCAN single point (22 atoms, 36 k-points): 9 s on 4 vCPUs (AMD EPYC).", "Our DFT code, HSE06 single point with band energies (22 atoms, 36 k-points, bands at 5 k-points): 2.2 min on 16 vCPUs (AMD EPYC).", "Our DFT code, r²SCAN single point with band energies (22 atoms, 80 k-points, bands at 4 k-points): 13 s on 4 vCPUs (AMD EPYC).", "Our DFT code, r²SCAN DFPT Γ-point phonons, permittivity and Born charges with their ground state (22 atoms, 60 k-points, further k-points of its own for the field's response): 64 s on 16 vCPUs (AMD EPYC).", "pydefect, finite-size charge corrections, 8 runs: 2 to 3 s each on 4 vCPUs (AMD EPYC), summing to 20 s.", "Its runs, timed or not, include those on the perfect crystal, and the semilocal search for the defect's structures."]}}